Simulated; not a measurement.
{"formula": "Ni2Pt", "space_group": "C2/m", "property": "plasma frequency and Fermi velocity", "method": {"name": "r²SCAN", "program": "The DFT code and BoltzTraP2 26.3.1", "known_error": "In our tests on 28 metals, its plasma frequencies missed the measured ones by 13% in the median and were mostly too high, most of all in the magnets Fe and FeSn, at 1.7 and 2.6 times the measured."}, "notes": ["BoltzTraP2 interpolated the bands from 6343 irreducible k-points. The sums over the Fermi surface are at 300 K, without spin–orbit coupling. The plasma frequency is Drude's, unscreened. All electrons are taken to have one mean free path λ, which isn't calculated. Correlations that make electrons heavier are left out.", "These are the figures of the magnetic order that is given, and can change much with that order.", "The remaining notes are on the crystal's structure and ground state.", "r²SCAN can give a metal moments that are too large, or that the real one lacks, and can choose the wrong order."], "values": {"plasma_frequency_eV": 6.01, "rms_fermi_velocity_1e5_m_per_s": 3.72, "resistivity_times_mean_free_path_1e-16_ohm_m2": 6.6, "lowest_plasma_frequency_eV": 5.77, "highest_plasma_frequency_eV": 6.27, "resistivity_times_mean_free_path_along_best_axis_1e-16_ohm_m2": 6.14, "resistivity_times_mean_free_path_along_worst_axis_1e-16_ohm_m2": 7.35, "spin_polarisation_of_current_percent": 30}, "structure": {"cell": {"a": 8.098, "b": 3.696, "c": 5.171, "beta": 107.14}, "sites": [["Ni", "2a", 0, 0, 0], ["Ni", "2c", 0, 0, 0.5], ["Ni", "4i", 0.3316, 0, 0.1641], ["Pt", "4i", 0.34, 0, 0.6791]], "relaxed_in": "r²SCAN", "starting_structure": "a calculated one from the Alexandria database"}, "ground_state": {"method": "r²SCAN", "program": "dft", "energy_above_hull_meV_per_atom": 9, "magnetic_order": "ferromagnetic"}, "notes_on_the_results": {"notes": ["The plasma frequency is 6.27 eV at 6° from the normal to the ab plane, 5.98 along b and 5.77 at 6° from a, with a root mean square of 6.01.", "The resistivity times λ is 6.14 × 10⁻¹⁶ Ω m² at 4° from c, 6.43 along b and 7.35 at 4° from the normal to the bc plane, with a harmonic mean of 6.60.", "The mean plasma frequency is 4.84 eV for the majority spin and 3.57 eV for the minority spin, which add in squares. In these sums the two spins have 0.15 and 1.08 states per eV and atom, with root-mean-square velocities of 8.51 and 2.36 × 10⁵ m/s. With one relaxation time, the current's spin polarisation is 30%, in favour of the majority spin."]}, "run_times": {"this_property": ["r²SCAN single point with band energies, 21 runs (6 atoms, 1,280 k-points, spin-polarised): from 20 s (bands at 504 k-points) to 36 s (bands at 577 k-points) on 16 vCPUs (AMD EPYC), summing to 9.5 min.", "BoltzTraP2, band interpolation and Boltzmann transport, 3 runs (6 atoms, 15 bands): from 26 s (262 irreducible k-points) to 38 s (2,018 irreducible k-points) on 4 vCPUs (AMD EPYC), summing to 92 s.", "BoltzTraP2, band interpolation and Boltzmann transport (6 atoms, 15 bands, 6,343 irreducible k-points): 3.6 min on 32 vCPUs (AMD EPYC).", "Together these used 4.6 vCPU-hours."]}}